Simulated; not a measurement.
{"material": "amorphous SiO₂/largely crystalline HfO₂ with an oxide layer of 75% Ga and 25% Al", "family": "dipole layers between amorphous silica and largely crystalline hafnia", "design": {"dopant": "Al", "codopant": "Ga", "share": 75}, "added_cations_1e14_per_cm2": {"Al": 1.81, "Ga": 5.44}, "method": "Learned potentials made this structure. NEP89 quenched the two films, and PET-MAD relaxed them, and then, with every mass set to 25 u, melted the middle of the stack at 5000 K, held it at 3200 K for 4.5 ps, cooled it to 1400 K in 9 ps and then to 100 K, and relaxed it. r²SCAN at 500 eV (PAW, Γ point, dipole correction) then relaxed it for up to 12 steps, towards 0.12 eV/Å. Atoms tagged 0 stayed where the potentials put them, and those tagged 2 moved as one body. The undoped stacks' and crystalline oxides' values were calculated beforehand in the DFT code, with the same PAW files. A threshold shift is the vacuum step of a blank, which is the same stack with a layer of HfO₂, less this stack's.", "check_against_measurements": "This method missed its check: for six elements, differences between mean shifts were 0.32 V off, where 0.25 was allowed and predicting no change gives 0.44. That supports a large change's direction, and not its size. The other quantities are unchecked. Measured with Al alone, in other stacks: +40 mV for each 10¹⁴/cm² (Suarez-Segovia et al., IEEE Electron Device Letters), and +0.12 V for 0.56 nm of its oxide (Zheng et al., IEEE Transactions on Electron Devices, 2022). No measured shift was compared for Ga.", "limits": "There is no silicon channel, gate metal or fixed charge, and the layer was put at the interface by hand. The potentials have no explicit long-range electrostatics. PET-MAD's energies favour large dipoles more than r²SCAN's do, so it probably exaggerates differences between layers. The slab's free faces can set its gap. The melt's height is fixed by an assumed volume for each oxide, which the added thickness mostly repeats.", "note": "This is one small glass. Its step scatters from glass to glass by 0.6 to 1.2 V, depending on the layer, so only the mean of many is a prediction. A state's shares are as the DFT code divides it among the atoms, and another division would give other shares.", "zero_of_the_shifts": "The blank only adds HfO₂ to HfO₂, which should shift nothing, yet its vacuum step lies 0.26 ± 0.05 V from that of the stack with no layer, for an unknown cause. So the zero of these shifts is unsure by about that much, and those from the blank were mostly more negative than the measured ones.", "threshold_shift_of_all_cells_V": {"mean": 0.098, "standard_error": 0.073, "cells": 128, "mean_from_the_stack_with_no_layer": 0.363}, "r2SCAN": {"vacuum_step_hafnia_less_silica_eV": -1.374, "slab_gap_eV": 3.845, "highest_filled_state_shares": {"O": 0.92, "Si": 0.07, "Hf": 0.0, "Ga": 0.0, "Al": 0.0}, "lowest_empty_state_shares": {"O": 0.54, "Si": 0.01, "Hf": 0.26, "Ga": 0.19, "Al": 0.0}, "threshold_shift_V": -0.243, "largest_force_left_eV_per_angstrom": 0.119, "dopants": {"Al": {"effective_coordination_number": 3.9, "oxygen_bond_angstrom": 1.755, "share_of_its_oxygens_on_Si": 0.5, "share_of_its_oxygens_on_Hf": 0.25}, "Ga": {"effective_coordination_number": 4.2, "oxygen_bond_angstrom": 1.886, "share_of_its_oxygens_on_Si": 0.22, "share_of_its_oxygens_on_Hf": 0.78}}, "Si_O_Si_bridges": 42, "oxygens_on_one_Si": 11, "O_O_bonds": 0}, "structure_from_the_learned_potentials": {"cell_angstrom": [10.5, 10.5, 29.0], "elements": "O O O O Si O Si O O O O O Si O O Si Si Si O Si Si O O O Si O Si O O Si O O O Si O O O O O Si Si O O Si O O O O O Si Si O O O O O O Si Si O Si O O O Si Si O O Si O O Si O O Hf Hf O O O O O O O O O Hf Hf O Hf O Hf Hf Hf Hf O O Hf O Hf O O O O O O O O Hf Hf O Hf Hf Hf O O O Hf O O O O O O Hf O Hf O O O O O O Hf Hf O O O Hf O O O O Hf Hf Ga Ga Ga O O O Ga Al O Ga O O Ga O O O O O O Al", "tags": "10110000110111101011100100001110110111110001000101110100000011100101001011211212112221121211122221221211121222221122222121121111121221211112221211111111111111111111", "positions_angstrom": [[3.387, 8.365, 10.235], [8.443, 6.073, 8.011], [3.861, 6.074, 12.928], [6.077, 0.249, 12.261], [9.724, 2.888, 8.492], [2.887, 0.908, 8.197], [4.263, 3.494, 7.164], [10.034, 6.24, 6.001], [0.901, 9.225, 10.246], [1.416, 1.805, 13.23], [4.219, 4.968, 6.498], [9.555, 6.673, 10.524], [3.429, 1.846, 9.448], [4.934, 6.147, 10.541], [1.376, 5.928, 13.698], [7.697, 0.242, 6.022], [1.291, 1.201, 14.766], [8.454, 5.959, 6.378], [8.803, 1.18, 12.268], [2.31, 6.468, 12.496], [7.726, 4.504, 12.869], [3.634, 6.554, 8.359], [2.22, 6.694, 6.195], [8.532, 3.758, 11.661], [1.938, 1.7, 7.11], [7.77, 4.581, 5.787], [6.352, 8.117, 6.281], [4.83, 7.526, 6.137], [6.149, 4.697, 12.461], [6.032, 0.676, 10.69], [6.932, 2.01, 10.546], [3.028, 2.708, 6.408], [8.919, 8.856, 9.155], [9.393, 5.812, 9.293], [8.655, 2.882, 7.305], [9.368, 1.995, 9.784], [2.004, 8.067, 12.437], [2.879, 7.716, 15.473], [2.479, 2.229, 10.719], [8.45, 2.241, 11.093], [7.491, 9.409, 8.665], [9.236, 10.458, 5.578], [0.541, 7.594, 8.096], [2.632, 1.516, 12.192], [6.641, 9.567, 5.549], [3.904, 3.24, 8.757], [10.012, 4.357, 9.127], [6.704, 9.901, 9.969], [6.643, 8.289, 7.864], [3.546, 6.756, 9.96], [5.277, 6.041, 12.13], [2.709, 10.443, 11.819], [7.672, 0.173, 7.656], [8.395, 8.733, 12.461], [0.144, 10.117, 7.863], [0.609, 8.67, 5.694], [5.844, 3.1, 6.993], [0.024, 8.908, 8.944], [0.727, 7.261, 6.495], [7.322, 1.73, 5.47], [7.672, 7.48, 13.144], [3.92, 2.109, 13.046], [2.34, 6.054, 10.864], [1.306, 0.767, 5.938], [0.179, 10.134, 6.233], [2.234, 9.046, 11.179], [0.671, 2.4, 7.911], [6.186, 7.314, 12.501], [3.73, 6.478, 6.762], [7.495, 7.1, 5.735], [4.616, 0.964, 10.056], [7.357, 3.101, 6.376], [8.228, 5.339, 16.282], [2.903, 3.509, 18.048], [7.426, 7.08, 23.102], [1.334, 3.356, 19.374], [4.493, 10.004, 14.66], [8.574, 1.831, 23.53], [7.958, 3.68, 18.071], [8.9, 3.582, 21.717], [5.306, 2.414, 15.237], [10.28, 8.61, 19.84], [3.323, 5.327, 23.528], [0.926, 3.578, 21.524], [0.887, 8.83, 23.483], [1.014, 10.394, 19.438], [9.124, 1.946, 18.01], [8.575, 8.829, 23.53], [6.451, 3.621, 19.434], [6.174, 3.583, 21.518], [6.774, 3.722, 16.158], [3.723, 1.609, 17.48], [1.324, 6.844, 19.331], [7.426, 3.581, 23.104], [3.329, 8.834, 23.527], [6.133, 8.832, 23.471], [4.765, 8.833, 21.997], [2.275, 1.361, 18.934], [10.017, 8.831, 22.008], [3.328, 1.831, 23.526], [7.411, 0.43, 14.348], [3.645, 3.581, 21.709], [8.34, 5.977, 13.142], [3.087, 6.72, 18.02], [2.213, 8.761, 19.34], [3.65, 7.081, 21.717], [2.285, 5.149, 19.837], [4.765, 1.833, 21.997], [7.429, 0.079, 23.103], [0.884, 1.832, 23.485], [10.017, 1.832, 22.009], [2.179, 3.579, 23.107], [6.147, 0.259, 19.408], [0.522, 6.332, 17.432], [8.898, 7.084, 21.712], [6.128, 5.332, 23.474], [2.179, 7.081, 23.108], [6.176, 7.079, 21.516], [0.928, 7.084, 21.523], [7.481, 9.15, 19.477], [3.648, 0.083, 21.71], [5.087, 5.323, 19.81], [3.053, 4.601, 15.429], [2.183, 0.08, 23.109], [2.569, 1.871, 15.679], [6.551, 7.294, 19.416], [8.325, 7.384, 17.83], [10.452, 3.538, 17.927], [5.031, 1.949, 19.909], [0.881, 5.335, 23.475], [3.203, 9.933, 17.164], [8.571, 5.333, 23.527], [4.762, 5.33, 21.999], [1.895, 6.13, 15.646], [6.133, 1.834, 23.471], [4.951, 8.868, 19.787], [10.262, 5.45, 19.864], [9.191, 5.366, 18.102], [7.633, 1.634, 19.36], [8.901, 0.081, 21.718], [0.927, 0.08, 21.528], [6.176, 0.08, 21.517], [6.88, 6.856, 16.174], [10.013, 5.334, 22.003], [3.758, 5.054, 18.556], [5.523, 0.817, 14.151], [8.641, 1.791, 14.614], [7.552, 5.55, 19.468], [5.398, 3.582, 17.721], [9.938, 10.455, 18.005], [9.022, 8.934, 18.532], [7.787, 10.301, 12.743], [5.817, 5.372, 15.541], [3.672, 3.123, 14.637], [7.817, 3.473, 14.159], [7.465, 7.919, 14.699], [3.814, 8.494, 18.226], [5.415, 0.621, 17.656], [10.341, 1.696, 15.269], [5.61, 7.553, 17.657], [10.405, 1.785, 19.875], [8.002, 1.984, 16.361], [1.547, 10.142, 14.854], [3.057, 9.447, 15.408]]}, "structure_after_r2SCAN": {"cell_angstrom": [10.5, 10.5, 29.0], "elements": "O O O O Si O Si O O O O O Si O O Si Si Si O Si Si O O O Si O Si O O Si O O O Si O O O O O Si Si O O Si O O O O O Si Si O O O O O O Si Si O Si O O O Si Si O O Si O O Si O O Hf Hf O O O O O O O O O Hf Hf O Hf O Hf Hf Hf Hf O O Hf O Hf O O O O O O O O Hf Hf O Hf Hf Hf O O O Hf O O O O O O Hf O Hf O O O O O O Hf Hf O O O Hf O O O O Hf Hf Ga Ga Ga O O O Ga Al O Ga O O Ga O O O O O O Al", "tags": "10110000110111101011100100001110110111110001000101110100000011100101001011211212112221121211122221221211121222221122222121121111121221211112221211111111111111111111", "positions_angstrom": [[3.402, 8.317, 10.247], [8.443, 6.073, 8.011], [3.879, 5.956, 12.87], [6.061, 0.186, 12.244], [9.724, 2.888, 8.492], [2.887, 0.908, 8.197], [4.263, 3.494, 7.164], [10.034, 6.24, 6.001], [0.9, 9.176, 10.256], [1.28, 1.615, 13.132], [4.219, 4.968, 6.498], [9.555, 6.659, 10.531], [3.402, 1.85, 9.437], [4.953, 6.094, 10.497], [1.392, 5.732, 13.616], [7.697, 0.242, 6.022], [1.23, 0.969, 14.646], [8.454, 5.959, 6.378], [8.79, 1.073, 12.228], [2.327, 6.359, 12.46], [7.731, 4.382, 12.786], [3.634, 6.554, 8.359], [2.22, 6.694, 6.195], [8.595, 3.677, 11.599], [1.938, 1.7, 7.11], [7.77, 4.581, 5.787], [6.352, 8.117, 6.281], [4.83, 7.526, 6.137], [6.18, 4.58, 12.319], [6.001, 0.662, 10.691], [6.934, 1.97, 10.55], [3.028, 2.708, 6.408], [8.918, 8.863, 9.162], [9.389, 5.809, 9.294], [8.655, 2.882, 7.305], [9.376, 1.938, 9.746], [2.021, 7.966, 12.43], [2.875, 7.478, 15.311], [2.355, 2.16, 10.641], [8.466, 2.164, 11.056], [7.491, 9.409, 8.665], [9.236, 10.458, 5.578], [0.541, 7.594, 8.096], [2.54, 1.459, 12.112], [6.641, 9.567, 5.549], [3.904, 3.24, 8.757], [10.012, 4.357, 9.127], [6.69, 9.896, 9.966], [6.643, 8.289, 7.864], [3.559, 6.714, 9.952], [5.294, 5.93, 12.079], [2.718, 10.381, 11.787], [7.672, 0.173, 7.656], [8.402, 8.596, 12.361], [0.144, 10.117, 7.863], [0.609, 8.67, 5.694], [5.844, 3.1, 6.993], [0.024, 8.908, 8.944], [0.727, 7.261, 6.495], [7.322, 1.73, 5.47], [7.707, 7.35, 13.085], [3.779, 2.152, 12.908], [2.348, 5.994, 10.82], [1.306, 0.767, 5.938], [0.179, 10.134, 6.233], [2.236, 8.974, 11.184], [0.671, 2.4, 7.911], [6.202, 7.194, 12.49], [3.73, 6.478, 6.762], [7.495, 7.1, 5.735], [4.591, 0.998, 10.08], [7.357, 3.101, 6.376], [8.204, 5.07, 16.163], [3.008, 3.07, 17.919], [7.416, 6.777, 22.919], [1.394, 2.986, 19.191], [4.397, 9.866, 14.517], [8.564, 1.528, 23.346], [8.024, 3.382, 17.971], [8.89, 3.279, 21.534], [5.27, 2.186, 15.158], [10.235, 8.315, 19.675], [3.314, 5.024, 23.344], [0.916, 3.275, 21.341], [0.877, 8.527, 23.299], [0.962, 10.047, 19.262], [9.162, 1.662, 17.788], [8.566, 8.526, 23.347], [6.48, 3.366, 19.281], [6.165, 3.28, 21.334], [6.781, 3.526, 15.994], [3.629, 1.156, 17.275], [1.338, 6.496, 19.169], [7.417, 3.278, 22.92], [3.32, 8.531, 23.343], [6.124, 8.529, 23.288], [4.756, 8.53, 21.813], [2.264, 0.967, 18.794], [10.008, 8.528, 21.824], [3.319, 1.528, 23.343], [7.452, 0.182, 14.28], [3.636, 3.278, 21.526], [8.359, 5.841, 13.099], [3.07, 6.357, 17.778], [2.182, 8.415, 19.125], [3.64, 6.778, 21.534], [2.292, 4.794, 19.578], [4.756, 1.53, 21.813], [7.419, -0.224, 22.92], [0.875, 1.529, 23.301], [10.007, 1.529, 21.826], [2.169, 3.276, 22.924], [6.145, -0.018, 19.218], [0.487, 6.077, 17.276], [8.889, 6.781, 21.528], [6.119, 5.028, 23.291], [2.169, 6.778, 22.924], [6.166, 6.776, 21.332], [0.918, 6.78, 21.34], [7.438, 8.852, 19.296], [3.639, -0.22, 21.527], [5.059, 5.074, 19.68], [3.065, 4.379, 15.438], [2.174, -0.223, 22.925], [2.518, 1.617, 15.523], [6.518, 6.973, 19.249], [8.279, 7.068, 17.709], [10.518, 3.245, 17.762], [5.057, 1.678, 19.721], [0.872, 5.032, 23.292], [3.149, 9.602, 16.989], [8.562, 5.03, 23.343], [4.753, 5.027, 21.815], [1.894, 5.904, 15.58], [6.123, 1.53, 23.287], [4.911, 8.553, 19.593], [10.25, 5.186, 19.707], [9.191, 5.08, 17.975], [7.637, 1.293, 19.109], [8.892, -0.222, 21.534], [0.918, -0.223, 21.344], [6.167, -0.223, 21.334], [6.876, 6.603, 16.002], [10.003, 5.031, 21.819], [3.846, 4.696, 18.28], [5.601, 0.573, 14.179], [8.644, 1.605, 14.46], [7.552, 5.249, 19.352], [5.477, 3.735, 17.571], [9.908, 10.14, 17.802], [8.984, 8.636, 18.357], [7.776, 10.151, 12.633], [5.895, 5.156, 15.185], [3.647, 2.939, 14.564], [7.804, 3.283, 14.014], [7.546, 7.782, 14.648], [3.79, 8.132, 18.032], [5.398, 0.339, 17.454], [10.302, 1.46, 15.23], [5.571, 7.227, 17.474], [10.394, 1.467, 19.678], [7.955, 1.797, 16.186], [1.462, 9.904, 14.714], [2.984, 9.193, 15.209]]}, "run_times": ["melt and quench of 2 cells with the learned potential PET-MAD, 64 runs (164 atoms): 2,758 to 4,999 s each on 4 vCPUs (AMD EPYC, Intel Xeon).", "r²SCAN relaxation, 128 runs (164 atoms): 114 to 558 s each on 16 vCPUs (AMD EPYC, Intel Xeon).", "HSE06 single point, 4 runs (164 atoms): 427 to 525 s each on 16 vCPUs (AMD EPYC)."]}